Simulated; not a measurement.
{"formula": "MgSe", "space_group": "P6_3mc", "property": "Bader charges", "method": {"name": "r²SCAN+rVV10, with Bader's analysis of the density", "program": "our DFT code", "known_error": "In our tests on over 100 crystals, our DFT code's and VASP's mean charges of an element differed by 0.01 e in the median, and by about 0.3 e at most, in perchlorates, where our DFT code's match a calculation with all the electrons."}, "notes": ["A Bader charge is not an oxidation state: in a salt it's usually smaller, and in an alloy it also counts how the atoms share the space.", "Our own script averages the atoms' charges, and gives any maximum of the density on a bond between two like atoms of a non-metal or metalloid to those atoms.", "The remaining notes are on the crystal's structure and ground state.", "A real form can lie above another if it is made at high pressure or temperature. DFT can also misrank two forms, as r²SCAN puts rutile above anatase, and hcp Co above bcc.", "The gap in r²SCAN+rVV10 is typically 20 to 30% too narrow, by our tests."], "structure": {"cell": {"a": 4.208, "c": 6.791}, "sites": [["Mg", "2b", "1/3", "2/3", 0], ["Se", "2b", "1/3", "2/3", 0.3787]], "relaxed_in": "r²SCAN+rVV10", "starting_structure": "a calculated one from the Materials Project"}, "values": {"mean_charges_e": {"Mg": 1.65, "Se": -1.65}, "mean_basin_volumes_Å3": {"Mg": 6.8, "Se": 45.3}}, "ground_state": {"method": "r²SCAN+rVV10", "program": "our DFT code", "energy_above_hull_meV_per_atom": 19, "magnetic_order": "none"}, "notes_on_the_results": {"notes": ["The remaining notes are on the crystal's structure and ground state.", "The crystal lies 19 meV per atom above another structure of this formula, a measured one (COD 9008673) in space group Fm-3m."]}, "run_times": {"this_property": ["Our DFT code, r²SCAN+rVV10 single point with Bader charges (4 atoms, 486 k-points): 9 s on 4 vCPUs (Intel Xeon)."]}}